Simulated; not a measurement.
{"formula": "HfVF6", "space_group": "C2/m", "property": "electric field gradients and quadrupole couplings", "method": {"name": "r²SCAN+U (U = 1 eV on V)", "program": "dft", "known_error": "In our tests on 74 crystals, none a known magnet or with a U, 83 quadrupole couplings lay typically 10% from the measured ones, but small ones can be far off, and in four salts with nearly degenerate d orbitals Fe's Mössbauer splittings were mostly 1.6 to 3 times too large."}, "notes": ["The gradients are for atoms at rest. Vzz is the tensor's principal value of largest size. A coupling is the size of eQVzz/h, for the isotope's tabulated quadrupole moment Q (Stone, IAEA, INDC(NDS)-0833, 2021). A site's number counts its element's sites in the structure's order.", "Spin–orbit coupling is left out, which can move the gradients at and beside Hf. In our tests it moved some heavy elements' by next to nothing, and Bi's in Bi₂Se₃ by over half.", "The gradients are those of the magnetic state, whose order, uneven filling of the orbitals or slight distortion can give a site a gradient or an asymmetry that the structure's symmetry forbids. Where it makes a site's atoms differ, the largest is given. An NQR line leaves out the hyperfine field of that order, which would split it.", "The remaining notes are on the crystal's structure and ground state.", "In our tests on five chlorides and bromides, the gap in r²SCAN with a U was up to 1.5 eV too narrow. We have tested no fluoride, whose gap may be several eV too narrow.", "r²SCAN+U can choose the wrong magnetic order, or give one to a crystal that really has none."], "structure": {"cell": {"a": 9.853, "b": 5.761, "c": 5.687, "beta": 125.25}, "sites": [["Hf", "2a", 0, 0, 0], ["V", "2d", 0, 0.5, 0.5], ["F", "4i", 0.2454, 0, 0.1891], ["F", "8j", 0.0281, 0.2454, 0.2737]], "relaxed_in": "r²SCAN+U (U = 1 eV on V)", "starting_structure": "a calculated one from the Alexandria database"}, "values": {"sites": {"Hf": {"Vzz_1e21_V_per_m2": -0.22, "asymmetry": 0.57, "isotope": "177Hf", "quadrupole_coupling_size_MHz": 17.8, "highest_NQR_line_MHz": 3.69}, "V": {"Vzz_1e21_V_per_m2": 0.015, "asymmetry": 0.24, "Vzz_axis": "at 34° to its shortest bond (to F)", "isotope": "51V", "quadrupole_coupling_size_MHz": 0.019, "highest_NQR_line_MHz": 0.004}, "F1": {"Vzz_1e21_V_per_m2": 6.84, "asymmetry": 0.04}, "F2": {"Vzz_1e21_V_per_m2": 6.95, "asymmetry": 0.02}}}, "ground_state": {"method": "r²SCAN+U", "program": "dft", "energy_above_hull_meV_per_atom": 0, "magnetic_order": "antiferromagnetic"}, "notes_on_the_results": {"notes": ["By Löwdin's projections, V's d orbitals hold 3.44 electrons, and dxy + dx²−y² − (dxz + dyz)/2 − dz² is 0.00, with z along the axis of Vzz. These counts move charge from anions to cations, so they compare only between sites with like neighbours, and to about 0.03 electron. A positive imbalance makes Vzz more positive, but uneven p orbitals, which aren't counted, often outweigh it."]}, "run_times": {"this_property": ["r²SCAN+U single point with electric field gradients (16 atoms, 192 k-points, spin-polarised): 50 s on 16 vCPUs (AMD EPYC).", "r²SCAN+U single point (16 atoms, 192 k-points, spin-polarised): 63 s on 16 vCPUs (AMD EPYC).", "Together these used 30 vCPU-minutes."]}}